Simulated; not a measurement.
{"formula": "YAgSn", "space_group": "P6_3mc", "property": "optical response and colour of a metal", "method": {"name": "r²SCAN", "program": "dft", "known_error": "In our tests on 21 metals, its reflectance near 633 nm missed the measured one by 4 percentage points in the median, but by 19 to 28 in copper, TiN and AuAl₂, and in an earlier test by 38 in VN."}, "notes": ["The spectrum is that of independent particles, without local fields or spin–orbit coupling. The free electrons' damping isn't calculated, but taken as 0.1 eV. The transitions between bands are smeared by 0.1 eV, and their lifetimes, which would smooth peaks and dips, are left out.", "A reflectance is a flat surface's at normal incidence, and the colour is that of its mirror reflection in daylight. They and ε are means over polarisations. The film is free-standing and has that mean ε, and the sunlight is AM1.5G. The sphere is far smaller than the wavelength, and a value for a range is a mean over photon energy.", "r²SCAN puts the filled d bands of Ag too high, so any transitions from them begin too low, in a true metal by some tenths of an eV.", "The lowest plasmon is taken as the first energy at which ε₁ rises through zero with an ε₂ under 2, or under 5 if that zero is sharp. The strongest peak of energy loss can lie far higher. Over 8 eV ε₁ often grazes zero, so the plasmon can be many eV wide, and another zero could have counted. Its energy hasn't been tested against measurement."], "caution": "The crystal's structure or ground state is in some doubt; see the notes after the results.", "values": {"unscreened_plasma_energy_of_free_electrons_eV": 1.8, "least_unscreened_plasma_energy_over_polarisations_eV": 1.25, "polarisation_of_plasmon_and_onset": "across c", "lowest_plasmon_eV": 12.87, "interband_onset_eV": null, "reflectance_percent": {"450 nm": 47, "550 nm": 56, "633 nm": 59, "650 nm": 58}, "permittivity_at_633_nm": {"ε1": 11, "ε2": 35}, "interband_ε2": {"0.5 eV": 3.3, "0.75 eV": 6.4, "1 eV": 17, "1.25 eV": 14, "1.5 eV": 14, "2 eV": 34, "3 eV": 14, "5 eV": 8.1}, "colour_CIELAB": {"L*": 79, "a*": 0, "b*": 8, "C*": 8}, "sunlight_absorbed_by_an_opaque_piece_percent": 50, "daylight_through_a_10_nm_film_percent": 18, "width_of_hyperbolic_range_eV": 0.0, "absorption_of_a_small_sphere_in_water_um2_per_um3": {"400 to 700 nm": 13, "700 to 1350 nm": 2.6}, "mean_interband_ε2_from_800_to_2500_nm": 12}, "structure": {"cell": {"a": 4.705, "c": 7.446}, "sites": [["Y", "2a", 0, 0, 0], ["Ag", "2b", "1/3", "2/3", 0.186], ["Sn", "2b", "1/3", "2/3", 0.7809]], "relaxed_in": "r²SCAN", "starting_structure": "a calculated one from the Materials Project"}, "ground_state": {"method": "r²SCAN", "program": "dft", "energy_above_hull_meV_per_atom": 0, "magnetic_order": "none"}, "notes_on_the_results": {"notes": ["The free electrons' plasma energy is 1.80 eV (2.0 across c and 1.3 along c). The plasmon is given for light polarised across c, where the crystal conducts best. That polarisation's ε₁ first rises through zero at 0.38 eV, but with an ε₂ of 12 that is too damped to count as a plasmon. The lowest zero that is sharp, or has little loss, is the plasmon at 12.87 eV.", "Up to 8 eV, the mean ε₂ of the transitions between bands has a local peak of 35 at 2.0 eV. For light polarised across c, the ε₂ of the transitions between bands is already over 1 at 0.3 eV, the lowest energy that is looked at, so no onset is given. A clear window, in which it stays under 1 just above the plasmon, is looked for only where the plasmon lies under 5 eV.", "At 633 nm, depending on the polarisation, it reflects 57% across c and 62% along c, a contrast of 5 points.", "The absorption of a small sphere of it in water has no strong, clear peak between 0.5 and 5 eV, but rises to 71 μm² per μm³ by 5 eV. The sphere's plasmon needs ε₁ near −3.5 and a small ε₂.", "From 2.14 eV to 3.55 eV, ε₁ is negative for one polarisation and positive for another, and that is the widest of several such stretches. But to count as hyperbolic it has to be larger in size than ε₂ in both, and no such range is 0.05 eV wide. Within that stretch it comes nearest at 2.77 eV, where ε is 3.7 + 14i across c and −3.7 + 14i along c.", "The remaining notes are on the crystal's structure and ground state.", "Learned potentials relaxed some other structures of this formula and put them higher, and DFT didn't calculate them, so one may still be lower."]}, "run_times": {"this_property": ["r²SCAN single point with independent-particle optics (6 atoms, 486 k-points, 51 empty bands): 9.6 min on 4 vCPUs (Intel Xeon)."]}}